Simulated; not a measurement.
{"formula": "Ca3Mg2Ag7", "space_group": "R-3m", "property": "relaxed structure and formation energy", "method": {"name": "r²SCAN", "program": "dft", "known_error": "On alloys and other crystals with few anions or none in our tests, it missed measured formation enthalpies by 0.05 eV per atom and volumes by 1.5% on average. Its competing phases and elements may have used any of our builds. Put on one zero, their energies agreed within 0.13 meV per atom in nine of ten, but about one magnetic run in fifty ended in another state."}, "notes": ["A learned potential took the relaxation's first steps, and DFT finished it. No distortion of lower symmetry was looked for, except any that an order of spins or orbitals brings, so the crystal may be unstable against one.", "The hull is built from a list of measured and predicted phases of these elements, in the same method. Most of those were relaxed by a learned potential and then loosely by DFT, which in a few left the potential's cell as it was.", "In our tests the cohesive energies of 22 transition metals missed by 0.4 eV per atom on average, and a compound carries its elements' errors in proportion.", "The states at the Fermi level are averaged over about 0.1 eV.", "A label such as Ca1 counts that element's sites, in the structure's order.", "The formation energy is relative to fcc Ca, hcp Mg and fcc Ag.", "Our list of phases has no other structure of this formula, so none was compared."], "values": {"formation_energy_eV_per_atom": -0.234, "energy_above_hull_meV_per_atom": 28, "cohesive_energy_eV_per_atom": 2.71, "band_gap_eV": 0.0, "states_at_fermi_level_per_eV_per_atom": 0.5, "unenhanced_sommerfeld_coefficient_mJ_per_K2_per_mol_of_atoms": 1.18, "density_g_per_cm3": 5.87, "volume_Å3_per_atom": 21.8, "magnetic_order": "none", "dimensions_of_bonding": 3, "is_polar": false, "nearest_neighbours_Å": {"Mg–Ag": 2.8, "Ag–Ag": 2.82, "Ca–Ag": 3.27, "Ca–Mg": 3.33}, "neighbours": {"Ca1": "6 Mg at 3.33 Å, 12 Ag at 3.67 Å and 2 Ca at 3.80 Å", "Ca2": "12 Ag (6 at 3.27, 3 at 3.41 and 3 at 3.42 Å) and 4 Ca (3 at 3.64 and 1 at 3.80 Å)", "Mg": "6 Ag (3 at 2.80 and 3 at 2.82 Å), 3 Ca at 3.33 Å and 3 Mg at 3.33 Å", "Ag1": "6 Ag at 2.82 Å and 6 Ca at 3.41 Å [icosahedron]", "Ag2": "2 Mg at 2.80 and 2.82 Å, 5 Ag (1 at 2.82, 2 at 2.86 and 2 at 2.92 Å) and 5 Ca (2 at 3.27, 1 at 3.42 and 2 at 3.67 Å) [icosahedron]"}, "lowest_mixture_of_other_formulas": [{"formula": "CaAg2", "space_group": "Imma", "share_of_atoms": 0.5, "formation_energy_eV_per_atom": -0.28, "structure_is_from": "the Materials Project"}, {"formula": "MgAg", "space_group": "Pm-3m", "share_of_atoms": 0.333, "formation_energy_eV_per_atom": -0.211, "structure_is_from": "the Materials Project"}, {"formula": "CaAg", "space_group": "Cmcm", "share_of_atoms": 0.167, "formation_energy_eV_per_atom": -0.306, "structure_is_from": "the Materials Project"}], "energy_above_that_mixture_meV_per_atom": 28}, "structure": {"cell": {"a": 5.775, "c": 27.171}, "sites": [["Ca", "3a", 0, 0, 0], ["Ca", "6c", 0, 0, 0.1397], ["Mg", "6c", 0, 0, 0.3332], ["Ag", "3b", 0, 0, 0.5], ["Ag", "18h", 0.165, 0.835, 0.2501]], "relaxed_in": "r²SCAN", "before_relaxation": {"source": "a calculated one from the Alexandria database", "space_group": "R-3m", "cell": {"a": 5.832, "c": 27.402}, "sites": [["Ca", "3a", 0, 0, 0], ["Ca", "6c", 0, 0, 0.1401], ["Mg", "6c", 0, 0, 0.3333], ["Ag", "3b", 0, 0, 0.5], ["Ag", "18h", 0.165, 0.835, 0.2506]]}}, "notes_on_the_results": {"notes": ["The relaxed crystal is itself among the listed phases, one from Alexandria.", "No lower state came from starting with parallel or opposed spins."]}, "run_times": {"relaxation_and_ground_state": ["The learned potential PET-MAD, first guess at the structure, which DFT may not use (12 atoms): 13 s on 4 vCPUs (Intel Xeon).", "r²SCAN single point, 9 runs (12 atoms): from 10 s (196 k-points, light settings) to 33 s (196 k-points, spin-polarised, light settings) on 4 vCPUs (AMD EPYC), summing to 3.1 min.", "r²SCAN single point, 3 runs (24 atoms, spin-polarised, light settings): from 11 s (98 k-points) to 33 s (100 k-points) on 16 vCPUs (AMD EPYC), summing to 72 s.", "r²SCAN relaxation, 2 runs (12 atoms, 5 steps): 10 s (392 k-points) and 11 s (196 k-points) on 16 vCPUs (AMD EPYC).", "r²SCAN single point with band energies (12 atoms, 196 k-points, bands at 98 k-points): 13 s on 16 vCPUs (AMD EPYC).", "Together these used 42 vCPU-minutes."]}}